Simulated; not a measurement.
{"step": "CH3N* → CH2N* + H*", "face": "HfSi(210)", "about": "Part of a network of reactions for the thermal atomic layer deposition of HfSi on itself. The slab was cut from the crystal at rev-vdW-DF2's lattice (a = 6.878, b = 3.778, c = 5.234 Å), and is 6.0 Å thick, with its lowest 42% of atoms held and Si outermost. In rev-vdW-DF2 it had the lowest surface energy of 39 endings of 9 low-index faces that aren't polar, each in its smallest cell, at chemical potentials midway between those of the film's equilibria with its two neighbouring solids. In rev-vdW-DF2's tests of this slab with Cl, CO and an adatom, a finer k-mesh than the energies' moved an energy of adsorption by up to 0.004 eV (0.2%), a wider cell (where the site was the same) by 0.009 eV (0.5%), and more held layers by 0.07 eV (4.1%), where the percentages are of those energies' mean size.", "method": "Plane-wave PAW DFT in our DFT code. rev-vdW-DF2 made the structures and vibrations, from starts that learned potentials proposed, and r²SCAN+rVV10, optB88-vdW and RPBE are single points on those structures. optB88-vdW is close kin to rev-vdW-DF2, so their agreement shows little, and RPBE has no dispersion, so it binds large fragments too weakly. A star marks what is adsorbed. Each fragment is alone in its cell on a clean face, where a film that grows is crowded and rough. Energies are electronic, with no zero-point energy unless they say so. The slab is Hf24Si24, with its lowest 20 atoms held, in a cell of 1.07 nm² by 22.5 Å, with a dipole correction. Its k-mesh is 2×2 shifted for structures and 3×3 for energies, which are extrapolated from a Gaussian smearing of 0.2 eV. Each energy had a search for lower electronic states. rev-vdW-DF2's also tested for a magnet, and the other methods have spin only where it found one. Wavenumbers are with the slab held still, so by the reduced mass the stretch of a bond to one of its atoms is too low, by up to about half where that atom is much the lighter. Reactants and products are each at their lowest found, and apart, from runs that aren't among those timed here. Atoms count as bonded within 1.22 times the sum of their covalent radii plus 0.1 Å, and hollows of different stacking aren't told apart.", "search": "The learned potential PET-MAD began 18 scans and 40 guesses with the bonds half made, and refined the lowest, which it also tried at 24 other places. Another learned potential climbed from 32 copies of the lowest tops. DFT tried 3 of the lowest paths, and a lower one may exist. Moves between sites and conformers are taken to be faster than the step. One calculator jumped between all these structures, which is the likely cause of any warning on its trajectory's energy.", "known_errors": ["Against 15 barriers of small molecules on Ru, Rh, Ir and NiAl, derived from measurements (three are those of functionals that match molecular beams, one of them RPBE), the mean absolute error was 0.41 eV (46% of the mean size) in rev-vdW-DF2, 0.50 (55%) in r²SCAN+rVV10, 0.35 (39%) in optB88-vdW and 0.16 (18%) in RPBE. On average rev-vdW-DF2 put the 7 from the gas 0.56 eV (77%) too low, the 5 splittings on the surface 0.29 eV (31%) too low and the 3 recombinations 0.28 eV (22%) too high. In rev-vdW-DF2, 29 differences between them of over 0.2 eV (0.87 on average) were 58% off, and 86% had the right sign. So rev-vdW-DF2 missed our pass mark (0.2 eV and 25%, with differences under 50% off and 85% right in sign). RPBE met it. Trends between faces are barely tested. No measured case had a halogen, a precursor or a large ligand, or was on Mo or a silicide.", "A random 162 steps were searched again on PET-MAD alone, about three times as hard and from another seed. In rev-vdW-DF2 its top was over 0.1 eV lower (about 14% of a typical barrier) in 24, and that much higher in 11. Only 10 of the lower ones were converged saddles that lead to the products, and those were at most 0.5 eV lower.", "As a test of the program alone, VASP made r²SCAN+rVV10 single points on the same structures for 1099 steps of smaller fragments without spin. Its barriers differed from our DFT code's by a mean 0.004 eV (0.6% of their mean size), and by at most 0.03."], "outcome": "The top is a saddle that was converged on DFT's forces, with a negative curvature along its mode. DFT relaxations from its two sides gave the structures before and after it. Those could stop at 0.05 eV/Å, so either may be a shelf and no true minimum.", "top_above_the_reactants_eV": {"rev-vdW-DF2": 0.92, "r²SCAN+rVV10": 0.99, "optB88-vdW": 0.99, "RPBE": 1.08, "range": "0.16 eV, 16% of their mean size (0.07 eV without RPBE)"}, "reaction_energy_eV": {"rev-vdW-DF2": 0.57, "r²SCAN+rVV10": 0.62, "optB88-vdW": 0.6, "RPBE": 0.74, "range": "0.17 eV, 27% of their mean size (0.05 eV without RPBE)", "signs": "agree"}, "rates": {"about": "By transition-state theory, at kT/h over the highest in free energy of the top and the two sides, with no tunnelling, diffusion or count of equivalent paths. Where two fragments meet, a constant is per site, and is to be multiplied by both coverages. The adsorbate's atoms vibrate harmonically on a rigid slab, with imaginary modes and those under 50 cm⁻¹ raised to that, which understates the entropy of what is loosely bound.", "°C": [200, 300, 400], "forward": {"rev-vdW-DF2_zero_point_change_to_the_top_eV": -0.16, "rev-vdW-DF2_prefactor_over_the_top_at_300_°C_per_s": "2.0e+12", "log10_rate_constant_per_s": {"rev-vdW-DF2": [4.2, 5.7, 6.7], "r²SCAN+rVV10": [3.5, 5.0, 6.2], "optB88-vdW": [3.5, 5.0, 6.2], "RPBE": [2.5, 4.3, 5.5], "range": [1.7, 1.4, 1.2], "range_without_RPBE": [0.7, 0.7, 0.5]}}, "backward": {"rev-vdW-DF2_zero_point_change_to_the_top_eV": -0.01, "rev-vdW-DF2_prefactor_over_the_top_at_300_°C_per_s": "7.9e+12", "log10_rate_constant_per_s": {"rev-vdW-DF2": [9.3, 10.0, 10.4], "r²SCAN+rVV10": [9.1, 9.8, 10.3], "optB88-vdW": [8.9, 9.6, 10.1], "RPBE": [9.4, 10.1, 10.5], "range": [0.5, 0.5, 0.4], "range_without_RPBE": [0.4, 0.4, 0.3]}}}, "in_rev-vdW-DF2": {"apart": {"CH3N*": "N to 2 Hf and 1 Si", "CH2N*": "C to 1 Hf; N to 2 Hf and 1 Si", "H*": "H to 2 Hf"}, "along_the_path": {"before": {"eV_against_the_top_on_the_structures_mesh": -0.94, "parting_C1–H3_Å": 1.1, "bonded": "N to 2 Hf and 1 Si"}, "top": {"eV_against_the_top_on_the_structures_mesh": 0.0, "parting_C1–H3_Å": 1.73, "bonded": "C to 1 Hf; H to 1 Hf; N to 2 Hf and 1 Si"}, "after": {"eV_against_the_top_on_the_structures_mesh": -0.33, "parting_C1–H3_Å": 2.5, "bonded": "C to 1 Hf; H to 2 Hf; N to 2 Hf and 1 Si"}}, "at_the_top": {"bonds_to_the_slab_Å": {"C1–Hf(s)": [2.48], "H3–Hf(s)": [1.94], "N5–Si(s)": [1.82], "N5–Hf(s)": [2.15, 2.33]}, "own_bonds_Å": {"C1–H2": 1.1, "C1–H4": 1.1, "C1–N5": 1.39}, "bader_charge_e": -1.63, "bader_charges_e": {"C1": 0.26, "H2": 0.04, "H3": -0.29, "H4": 0.04, "N5": -1.68}, "work_function_eV": {"clean": 4.4, "with_it": 4.15}, "d_band_centre_of_the_bonded_atoms_when_clean_eV": 1.42, "largest_move_of_a_slab_atom_Å": 0.18, "wavenumbers_cm-1": "969i 198 277 387 425 458 477 778 977 1126 1186 1428 1491 2970 3054", "structure_Å": "C1 0.00 0.00 1.61; H2 0.92 0.33 2.11; H3 0.31 -1.50 0.80; H4 -0.65 -0.62 2.24; N5 -0.65 0.90 0.78; Hf(s) 0.52 -0.39 -0.78; Hf(s) -2.44 1.01 -0.41; Si(s) -0.11 2.46 0.02"}}, "run_times": ["a search for a fragment's poses with the learned potential PET-MAD (53 atoms): 108 s on 16 vCPUs (AMD EPYC).", "a search for a step's saddles with the learned potential PET-MAD (53 atoms): 838 s on 16 vCPUs (Intel Xeon).", "rev-vdW-DF2 search for a saddle and its ends in our DFT code, with the learned potential PET-MAD choosing the steps (53 atoms): 553 s on 16 vCPUs (Intel Xeon).", "rev-vdW-DF2 relaxation of a slab in our DFT code (48 atoms): 69 s on 16 vCPUs (Intel Xeon).", "rev-vdW-DF2 single point on a slab in our DFT code, with a search for lower electronic states, 3 runs (48 to 53 atoms): 25 to 248 s each on 16 vCPUs (AMD EPYC, Intel Xeon).", "r²SCAN+rVV10 single point on a slab in our DFT code, with a search for lower electronic states, 2 runs (48 to 53 atoms): 90 to 219 s each on 16 vCPUs (AMD EPYC, Intel Xeon).", "optB88-vdW single point on a slab in our DFT code, with a search for lower electronic states, 2 runs (48 to 53 atoms): 47 to 50 s each on 16 vCPUs (AMD EPYC).", "RPBE single point on a slab in our DFT code, with a search for lower electronic states, 2 runs (48 to 53 atoms): 24 s each on 16 vCPUs (AMD EPYC).", "searches for saddles and their ends with a learned potential, and not DFT (53 atoms): 18 s on one shared H100.", "rev-vdW-DF2 force constants of an adsorbate by finite differences in our DFT code (53 atoms): 402 s on 16 vCPUs (AMD EPYC)."]}